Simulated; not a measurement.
{"formula": "LiAuSb", "space_group": "F-43m", "property": "surface energy and work function", "of": {"face": "(3 1 1)", "terminations": ["half a plane of Sb, with Au at 0.48 Å beneath it as cut", "half a plane of Sb, with Li at 0.48 Å beneath it as cut"]}, "method": {"name": "r²SCAN on a slab", "program": "dft", "known_error": "In our r²SCAN tests, work functions were 0.2 eV too low on average and up to 0.7 (37 faces of 16 crystals), and five elements' mean surface energies within 21% of measurement; compounds' are untested."}, "notes": ["The surface stress is rough: in our test on one face of a metal, it went from 0.8 to 1.9 N/m with the mesh and the thickness.", "The cut leaves half of one plane on each side, and a face that ends in a whole plane can have very different values.", "The cut breaks 14.8 Li–Au (3.19 Å), 8.9 Au–Sb (2.76 Å) and 8.9 Li–Sb (2.76 Å) bonds per nm², for the two new faces together.", "The slab's two sides differ, so its energy and stress are their means, and any pair of numbers is in the order of the terminations.", "The slab is bare and stoichiometric. A learned potential (PET-OMat) chose its cut and starting positions, from which r²SCAN relaxed it, with its middle held. A reconstruction may have been missed, and no other thickness was tried.", "The values leave out spin–orbit coupling."], "caution": "Some of these results are doubtful; see the notes after them.", "values": {"mean_surface_energy_J_per_m2": 0.31, "work_function_eV": [4.23, 4.06], "mean_tensile_surface_stress_averaged_over_directions_N_per_m": -0.3, "outer_atoms_move_out_from_slab_middle_A": [{"Sb": -0.72}, {"Sb": -0.85}]}, "structure": {"cell": {"a": 6.374}, "sites": [["Li", "4a", 0, 0, 0], ["Au", "4b", 0.5, 0.5, 0.5], ["Sb", "4c", 0.25, 0.25, 0.25]], "relaxed_in": "r²SCAN", "starting_structure": "a calculated one from the Materials Project", "slab": {"atoms": 48, "thickness_A": 15.4, "surface_cell": {"a": 7.81, "b": 9.01, "gamma": 73.2}}}, "ground_state": {"method": "r²SCAN", "program": "dft", "energy_above_hull_meV_per_atom": 157, "magnetic_order": "none"}, "notes_on_the_results": {"notes": ["Relaxing forms new Li–Li bonds of 2.74 Å.", "It moves Li atoms by up to 2.6 Å, so the values are of a face that has rearranged, and may no longer end as it was cut.", "The atoms of so soft a crystal can stay where the learned potential left them, with forces under the limit, so the outer atoms' moves are unsure.", "Another cut of this face gives 0.27 J/m², as the mean of its two sides.", "The remaining notes are on the crystal's structure and ground state.", "The crystal lies 157 meV per atom above another structure of this formula, one from Alexandria in space group F-43m too but with its atoms arranged differently."]}, "run_times": {"this_property": ["The learned potential PET-OMat, first guess at the structure, which DFT may not use (3 atoms): 10 s on 4 vCPUs (AMD EPYC).", "The learned potential PET-OMat, screening and relaxations of candidate slabs, 4 runs (at most 112 atoms): from 55 s (1 face) to 3.5 min (8 faces) on 16 vCPUs, summing to 7.3 min.", "r²SCAN relaxation in a fixed cell, 4 runs (cell with vacuum): from 12 s (12 atoms, 64 k-points, 4 steps) to 5.8 min (48 atoms, 20 k-points, 16 steps) on 16 vCPUs (AMD EPYC), summing to 8.2 min.", "r²SCAN single point, 4 runs: from 30 s (6 atoms, 1,428 k-points) to 1.9 min (48 atoms, 42 k-points, cell with vacuum) on 16 vCPUs (AMD EPYC), summing to 5.1 min.", "r²SCAN single point, 4 runs: from 21 s (3 atoms, 2,592 k-points) to 59 s (3 atoms, 2,856 k-points) on 4 vCPUs (AMD EPYC), summing to 2.5 min.", "Together these used 5.7 vCPU-hours.", "These runs were for 4 cuts of its faces together."]}}